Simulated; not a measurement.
{"formula": "Mn3O(SeO3)3", "space_group": "C2/m", "property": "plasma frequency and Fermi velocity", "method": {"name": "r²SCAN+U (U = 1.7 eV on Mn)", "program": "The DFT code and BoltzTraP2 26.3.1", "known_error": "In our tests on 28 metals, its plasma frequencies missed the measured ones by 13% in the median and were mostly too high, most of all in the magnets Fe and FeSn, at 1.7 and 2.6 times the measured."}, "notes": ["BoltzTraP2 interpolated the bands from 368 irreducible k-points. The sums over the Fermi surface are at 300 K, without spin–orbit coupling. The plasma frequency is Drude's, unscreened. All electrons are taken to have one mean free path λ, which isn't calculated. Correlations that make electrons heavier are left out.", "These figures depend on the U, and this method can leave a real Mott insulator metallic.", "These are the figures of the magnetic order that is given, and can change much with that order.", "The remaining notes are on the crystal's structure and ground state.", "r²SCAN+U can choose the wrong magnetic order, or give one to a crystal that really has none."], "caution": "Some of these results are doubtful; see the notes after them.", "structure": {"cell": {"a": 15.663, "b": 6.687, "c": 9.737, "beta": 118.85}, "sites": [["Mn", "4e", 0.25, 0.25, 0], ["Mn", "4f", 0.25, 0.25, 0.5], ["Mn", "4i", 0.1162, 0, 0.0846], ["Se", "4i", 0.0276, 0, 0.3337], ["Se", "4i", 0.3619, 0, 0.3275], ["Se", "4i", 0.3893, 0, 0.8294], ["O", "4i", 0.0159, 0, 0.1417], ["O", "4i", 0.1926, 0, 0.9861], ["O", "4i", 0.2503, 0, 0.3285], ["O", "4i", 0.285, 0, 0.6546], ["O", "8j", 0.1004, 0.2001, 0.4087], ["O", "8j", 0.1342, 0.3041, 0.0795], ["O", "8j", 0.1501, 0.2992, 0.7867]], "relaxed_in": "r²SCAN+U (U = 1.7 eV on Mn)", "starting_structure": "a calculated one from the Materials Project"}, "values": {"plasma_frequency_eV": 0.24, "rms_fermi_velocity_1e5_m_per_s": 0.94, "resistivity_times_mean_free_path_1e-16_ohm_m2": null, "lowest_plasma_frequency_eV": 0.14, "highest_plasma_frequency_eV": 0.32, "resistivity_times_mean_free_path_along_best_axis_1e-16_ohm_m2": 646, "resistivity_times_mean_free_path_along_worst_axis_1e-16_ohm_m2": null, "spin_polarisation_of_current_percent": 85}, "ground_state": {"method": "r²SCAN+U", "program": "dft", "energy_above_hull_meV_per_atom": 0, "magnetic_order": "ferrimagnetic", "kind_of_order_is_decided_in_this_method": false}, "notes_on_the_results": {"notes": ["The plasma frequency is 0.32 eV along b, 0.23 at 9° from a and 0.14 at 9° from the normal to the ab plane, with a root mean square of 0.24.", "The resistivity times λ is 646 × 10⁻¹⁶ Ω m² along b, 1100 at 9° from a and 2500 at 9° from the normal to the ab plane, with a harmonic mean of 1000. A product of over 999 isn't given as a value, since it is only rough, and the k-mesh's noise can make it far too low.", "The mean plasma frequency is 0.23 eV for the majority spin and 0.07 eV for the minority spin, which add in squares. In these sums the two spins have 0.01 and 0.02 states per eV and atom, with root-mean-square velocities of 1.48 and 0.33 × 10⁵ m/s. With one relaxation time, the current's spin polarisation is 85%, in favour of the majority spin.", "A plasma frequency under 0.2 eV may be mostly the k-mesh's noise.", "In this method it has few carriers, whose number rests on a slight overlap of the bands, so these figures are only rough.", "The remaining notes are on the crystal's structure and ground state.", "The magnetic order is undecided, since the lowest states are too close to rank with confidence.", "The gap depends on the order: in r²SCAN+U and on the same k-points, another state, with opposed spins and no net moment, has a gap of 0.25 eV.", "The crystal comes out as a metal with its U, which suits insulators: a U favours moments, and an order of charges or orbitals that would open a gap can be missed."]}, "run_times": {"this_property": ["r²SCAN+U single point with band energies, 6 runs (32 atoms, 200 k-points, spin-polarised): from 68 s (bands at 57 k-points) to 3.4 min (bands at 184 k-points) on 16 vCPUs (AMD EPYC), summing to 14 min.", "BoltzTraP2, band interpolation and Boltzmann transport, 3 runs (32 atoms, 4 bands): from 2 s (57 irreducible k-points) to 3 s (368 irreducible k-points) on 4 vCPUs (AMD EPYC), summing to 8 s.", "Together these used 3.7 vCPU-hours."]}}